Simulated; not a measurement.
{"formula": "GaGeTe", "space_group": "R-3m", "property": "point defect", "of": {"defect": "I on Te's site"}, "method": {"name": "DD-RSH-CAM supercell at one k-point, with the atoms held where r²SCAN+rVV10 left them after a search in PBEsol, and corrected for its size", "program": "VASP 6.6.1, with our DFT code for the band gap and the permittivities, and pydefect 0.10.1 for the correction", "known_error": "Seventeen donors' levels were 0.19 eV from measured ones on average, but the six deeper than 0.1 eV were 0.4 off and the worst 1.7."}, "notes": ["Those differ slightly, which adds to the error of any difference between the runs, and can by itself fail a check.", "Only the nearest neighbours are listed, so longer bonds may be left out.", "The remaining notes are on the crystal's structure and ground state.", "Without spin–orbit coupling, a narrow gap in r²SCAN+rVV10 of a compound of Sb, Te, Hg or Tl can be too wide as well as too narrow."], "caution": "Some of these results are doubtful; see the notes after them.", "values": {"host_band_gap_eV": 0.99, "stable_charges": [1, -1], "further_charges_may_be_stable": true, "transition_levels": [{"charges": "+1/-1", "above_valence_band_eV": 0.9, "below_conduction_band_eV": 0.09}]}, "structure": {"cell": {"a": 4.05, "c": 35.078}, "sites": [["Ga", "6c", 0, 0, 0.2472], ["Ge", "6c", 0, 0, 0.178], ["Te", "6c", 0, 0, 0.3835]], "relaxed_in": "r²SCAN+rVV10", "starting_structure": "a calculated one from the Materials Project"}, "ground_state": {"method": "r²SCAN+rVV10", "program": "our DFT code", "energy_above_hull_meV_per_atom": 0, "magnetic_order": "none"}, "notes_on_the_results": {"notes": ["Charges from +1 to −1 were calculated, in a supercell of 48 atoms whose images lie 10.7 Å apart. There, at one mean-value k-point, away from Γ, VASP relaxed ten defect structures with PBEsol, and then, with r²SCAN+rVV10, the best at each charge that the defect held. A relaxation stops, often at its first step in the second functional, once it is predicted to gain under 4 meV more in the first or 8 meV in the second, and that gain is counted. One that runs out of steps may have up to 50 meV left. The size correction (after Kumagai and Oba) uses a static permittivity of 8.3 to 12.7 by axis, from our DFT code's perturbation theory with r²SCAN. That functional gives this crystal a direct gap of only 0.55 eV, so the permittivity is a rough one, from a coarse k-mesh that avoids the points of high symmetry.", "VASP then ran DD-RSH-CAM on three of the defect's structures and on the perfect cell, with the atoms held. Those are the states that were stable in r²SCAN or might become so, and the hybrid hasn't tested any other charge. The valence-band top is the perfect cell's highest level, moved by r²SCAN's step from its k-point to the true top, and the gap of 1.0 eV is DD-RSH-CAM's by our DFT code. These values leave out spin–orbit coupling, which narrows the ground state's gap by 0.07 eV. DD-RSH-CAM's share of exact exchange falls from 100% at short range to 10% at long range, which is the inverse of the crystal's electronic permittivity, and is half way between at 0.4 Å.", "As the Fermi level rises through the gap, the defect's charge goes from +1 to −1. (+1/−1) lies 0.90 eV above the valence-band top and 0.09 eV below the conduction-band bottom. It takes more than one electron at once, but there the charge 0 lies 0.08 eV higher by a hydrogen-like estimate, so near that a negative U isn't shown.", "Counting from the valence-band top, the study from r²SCAN+rVV10's energies, in HSE06's gap of 0.9 eV, has (+1/−1) at 0.73 eV. That puts (+1/−1) 0.16 eV below HSE06's conduction-band bottom.", "At a charge of +1, it has 3 Ga at 2.82 Å, where Te had 3 Ga at 2.66 Å. At a charge of −1, it has 2 Ga at 2.72 Å, where Te had 3 Ga at 2.66 Å (of which 1 Ga is now 4.01 Å away), and one Ga atom has moved 1.5 Å away from the defect's site.", "The level (+1/−1) lies so near the conduction-band bottom that the charge −1 may not be stable."]}, "run_times": {"this_property": ["Our DFT code, r²SCAN DFPT permittivity and Born charges with their ground state (6 atoms, 338 k-points, further k-points of its own for the field's response): 62 s on 16 vCPUs (AMD EPYC).", "Our DFT code, RPA@r²SCAN dielectric matrix at one q-point with its ground state (6 atoms, 4 k-points, 693 empty bands, 150 eV screening cutoff): 10 s on 16 vCPUs (AMD EPYC).", "Our DFT code, DD-RSH-CAM single point (6 atoms, 100 k-points): 19 min on 16 vCPUs (AMD EPYC).", "Our DFT code, DD-RSH-CAM's screened stand-in single point with band energies (6 atoms, 100 k-points, bands at 2 k-points): 20 min on 16 vCPUs (AMD EPYC).", "Our DFT code, r²SCAN single point, 2 runs (6 atoms): 6 s (64 k-points) and 7 s (338 k-points) on 4 vCPUs (AMD EPYC).", "Our DFT code, r²SCAN single point with band energies, 3 runs (6 atoms): from 7 s (98 k-points, bands at 4 k-points) to 13 s (169 k-points, bands at 88 k-points) on 4 vCPUs (AMD EPYC), summing to 29 s.", "Our DFT code, HSE06 single point with band energies (6 atoms, 100 k-points, bands at 2 k-points): 15 min on 16 vCPUs (AMD EPYC).", "Our DFT code, r²SCAN DFPT permittivity and Born charges with their ground state (6 atoms, 64 k-points): 5.6 min on 4 vCPUs (AMD EPYC).", "Our DFT code, r²SCAN DFPT Γ-point phonons with their ground state (6 atoms, 64 k-points): 9.0 min on 4 vCPUs (AMD EPYC).", "pydefect, finite-size charge corrections, 11 runs: 2 s each on 4 vCPUs, summing to 22 s.", "Its runs, timed or not, include those on the perfect crystal, and the semilocal search for the defect's structures."]}}